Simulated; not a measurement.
{"material": "I4/mmm MoSi₂(001) on Fm-3m Al(100)", "family": "joints between two conductors", "design": {"substrate": "Al", "film": "MoSi2", "fit": 1}, "method": "One abrupt interface between two stoichiometric slabs in vacuum, at 0 K, with the film strained to the substrate. Indices are on the axes of each space group's standard setting. Each crystal was relaxed beforehand in r²SCAN+rVV10 in VASP. The learned potential PET-MAD ranked its faces and endings, and with D3 chose the arrangement, and but for magnetic metals and some other magnets set the film's thinning and inner displacements and each slab's far face, which DFT holds as they are. r²SCAN+rVV10 in our DFT code (PAW, 480 eV, dipole correction) relaxed up to 6 Å on each side of the interface, and the same atoms of each slab alone, for up to three pairs of endings. The values are those of the pair with the highest work of separation less the cost of its two cuts, which is the potential's less what the bare slabs gain in DFT.", "check_against_measurements": {"summary": "The works were compared with published values for 30 pairs. The 6 pairs of solid elements, whose values rest on estimated surface energies, were 0.27 J/m² off (root mean square), but the 24 of a metal on a carbide, nitride or boride, mostly measured as liquid drops and then raised by 28% (the median by which the solid metals' calculated surface energies exceed their liquids' measured surface tensions), were 1.3 J/m² too high on average, and their differences hardly beat predicting none (1.15 against 1.26 J/m²). The work functions of 41 faces, nearly all of elements, were 0.31 eV off, and 0.11 eV too low on average. Works between other compounds, and the distance, are unchecked. About a fifth of the library was added after this comparison: most of its magnets, ordered alloys and semimetals, every crystal of over 24 atoms, and those with Pr, Nd or a noble gas.", "properties": {"work of separation": {"bar": "missed, with an error in a change of 1.18 J/m², against a bar of 0.45 and 1.44 for predicting no change", "least_change_taken_as_resolved": "1.45 J/m²"}, "contact potential": {"bar": "missed, with an error in a change of 0.41 eV, against a bar of 0.30 and 0.82 for predicting no change", "least_change_taken_as_resolved": "0.45 eV"}}}, "warnings": ["Nothing tests how far the two crystals would react in time, or whether this interface could be grown. Other faces, endings or oxygen contents can give very different values."], "substrate": {"formula": "Al", "space_group": "Fm-3m", "lattice_lengths_A": [3.978, 3.978, 3.978], "face": "(100)", "cells_in_the_ending": 1, "outer_planes_before_relaxing": "Al, Al at 2.0 Å", "bare_work_function_eV": 4.34}, "film": {"formula": "MoSi2", "space_group": "I4/mmm", "lattice_lengths_A": [3.198, 3.198, 7.817], "face": "(001)", "cells_in_the_ending": 1, "outer_planes_before_relaxing": "Si, Mo at 1.3 Å, Si at 2.6 Å", "on_the_relaxed_bare_face": "each element's outermost atom lies at a depth of 0.0 Å for Si and 1.2 Å for Mo", "note": "The lattice lengths are the unstrained crystal's, and the bare levels the strained film's.", "bare_work_function_eV": 4.6}, "fit": "10 cells of MoSi₂(001) on 13 of Al(100), with [3-10] along [015], in 102.8 Å² and 168 atoms; the film is strained by +0.3% and +0.3% in the plane and +0.2% along its normal", "values": {"work_of_separation_J_per_m2": 2.45, "shortest_distance_across_A": 2.42, "contact_potential_eV": 0.26}, "standard_errors": {}, "definitions": {"work_of_separation_J_per_m2": "The energy to part the interface into two relaxed slabs, with the film still strained.", "shortest_distance_across_A": "The shortest distance between an atom of the substrate and one of the film.", "contact_potential_eV": "The film's work function less the substrate's, on the bare faces that join."}, "search": ["the learned potential PET-MAD, with D3's dispersion, relaxed 32 placings, and has a work of separation of 2.29 J/m² for this one", "MoSi₂ ends, before relaxing and in one cell of its face, in Si, Mo at 1.3 Å, Si at 2.6 Å"], "other_endings": [], "bonding": "shortest distance across 2.42 Å (Si–Al, the film's atom first); contacts within 1.17 times their covalent radii and 0.7 Å of both atoms' shortest: Si–Al 15.6 per nm² at 2.42–2.69 Å, Mo–Al 1.9 per nm² at 2.96–3.00 Å", "structure": {"cell_A": [[-8.438, -5.625, 0.0], [5.625, -8.438, 0.0], [0.0, 0.0, 35.84]], "symbols": "Al Al Al Al Al Al Al Al Al Al Al Al Al Al Al Al Al Al Al Al Al Al Al Al Al Al Al Al Al Al Al Al Al Al Al Al Al Al Al Al Al Al Al Al Al Al Al Al Al Al Al Al Al Al Al Al Al Al Al Al Al Al Al Al Al Al Al Al Al Al Al Al Al Al Al Al Al Al Si Mo Si Si Mo Si Si Mo Si Si Mo Si Si Mo Si Si Mo Si Si Mo Si Si Mo Si Si Mo Si Si Mo Si Si Mo Si Si Mo Si Si Mo Si Si Mo Si Si Mo Si Si Mo Si Si Mo Si Si Mo Si Si Mo Si Si Mo Si Si Mo Si Si Mo Si Si Mo Si Si Mo Si Si Mo Si Si Mo Si Si Mo Si Si Mo Si Si Mo Si Si Mo Si", "substrate_atoms": 78, "positions_from_the_learned_potential_A": [[-4.22, -7.04, 6.78], [-5.63, -8.44, 8.8], [-4.22, -7.03, 10.82], [-5.63, -8.45, 12.83], [-4.23, -7.08, 14.79], [-5.63, -8.43, 16.96], [-4.22, -4.22, 6.78], [-5.63, -5.63, 8.8], [-4.22, -4.22, 10.82], [-5.6, -5.61, 12.81], [-4.19, -4.19, 14.81], [-5.64, -5.62, 16.65], [-1.41, -9.85, 6.78], [-2.82, -11.25, 8.8], [-1.41, -9.84, 10.82], [-2.82, -11.23, 12.82], [-1.4, -9.8, 14.78], [-2.72, -11.21, 16.75], [-1.41, -7.04, 6.78], [-2.82, -8.44, 8.8], [-1.41, -7.03, 10.82], [-2.81, -8.43, 12.82], [-1.39, -7.03, 14.9], [-2.82, -8.44, 16.86], [-1.41, -4.22, 6.78], [-2.82, -5.63, 8.8], [-1.41, -4.22, 10.82], [-2.81, -5.65, 12.82], [-1.45, -4.23, 14.83], [-2.89, -5.66, 16.69], [-1.41, -1.41, 6.78], [-2.82, -2.81, 8.8], [-1.41, -1.41, 10.82], [-2.8, -2.81, 12.83], [-1.41, -1.4, 14.78], [-2.68, -2.81, 17.19], [1.4, -9.85, 6.78], [-0.0, -11.25, 8.8], [1.41, -9.84, 10.82], [-0.03, -11.26, 12.81], [1.39, -9.88, 14.79], [0.02, -11.23, 16.67], [1.4, -7.04, 6.78], [-0.0, -8.44, 8.8], [1.41, -7.03, 10.82], [0.01, -8.43, 12.83], [1.35, -6.98, 14.86], [-0.03, -8.45, 16.9], [1.4, -4.22, 6.78], [-0.0, -5.63, 8.8], [1.41, -4.22, 10.82], [-0.01, -5.62, 12.85], [1.47, -4.27, 14.86], [-0.06, -5.51, 16.95], [-7.03, -7.04, 6.78], [-0.0, -2.81, 8.8], [-7.03, -7.03, 10.82], [0.01, -2.83, 12.82], [-7.01, -6.99, 14.79], [0.04, -2.78, 16.48], [-1.41, -12.66, 6.78], [-0.0, -0.0, 8.8], [-1.41, -12.66, 10.82], [-0.0, -0.01, 12.83], [-1.44, -12.67, 14.82], [5.49, -8.47, 17.18], [4.22, -7.04, 6.78], [2.81, -8.44, 8.8], [4.22, -7.03, 10.82], [2.8, -8.41, 12.82], [4.27, -7.03, 14.84], [2.76, -8.47, 16.52], [-4.22, -9.85, 6.78], [2.81, -5.63, 8.8], [-4.22, -9.84, 10.82], [2.82, -5.64, 12.84], [-4.23, -9.84, 14.91], [2.9, -5.73, 16.87], [2.38, -4.44, 29.06], [2.66, -6.69, 27.83], [2.38, -4.44, 26.57], [-6.34, -7.81, 25.27], [2.38, -4.44, 24.0], [2.66, -6.69, 22.72], [2.39, -4.44, 21.44], [2.67, -6.68, 20.16], [2.33, -4.43, 18.92], [-0.15, -2.47, 29.06], [0.13, -4.72, 27.83], [-0.15, -2.47, 26.57], [5.19, -8.66, 25.27], [-0.15, -2.47, 24.0], [0.13, -4.72, 22.72], [-0.15, -2.47, 21.42], [0.12, -4.72, 20.14], [-0.15, -2.45, 18.89], [2.95, -8.94, 29.06], [-2.4, -2.75, 27.83], [2.94, -8.94, 26.57], [2.66, -6.69, 25.27], [2.94, -8.94, 24.0], [-2.4, -2.75, 22.72], [2.94, -8.93, 21.42], [-2.4, -2.75, 20.11], [2.96, -8.95, 18.9], [-4.09, -7.53, 29.06], [-3.81, -9.78, 27.83], [-4.09, -7.53, 26.57], [-4.37, -5.28, 25.27], [-4.09, -7.53, 24.0], [-3.8, -9.78, 22.72], [-4.08, -7.54, 21.42], [-3.8, -9.77, 20.17], [-4.1, -7.46, 18.86], [-6.62, -5.56, 29.06], [-6.34, -7.81, 27.83], [-6.62, -5.56, 26.57], [-1.27, -11.75, 25.27], [-6.62, -5.56, 24.0], [-6.33, -7.81, 22.71], [-6.61, -5.57, 21.44], [-6.33, -7.82, 20.15], [-6.59, -5.55, 18.92], [-3.52, -12.03, 29.06], [5.19, -8.66, 27.83], [-3.52, -12.03, 26.57], [-3.81, -9.78, 25.27], [-3.53, -12.03, 24.0], [5.2, -8.66, 22.72], [-3.52, -12.02, 21.43], [5.2, -8.65, 20.11], [-3.58, -12.05, 18.9], [-2.12, -5.0, 29.06], [-1.84, -7.25, 27.83], [-2.12, -5.0, 26.57], [-2.4, -2.75, 25.27], [-2.12, -5.0, 24.0], [-1.84, -7.25, 22.71], [-2.12, -5.01, 21.43], [-1.84, -7.26, 20.17], [-2.08, -4.98, 18.91], [0.98, -11.47, 29.06], [-4.37, -5.28, 27.83], [0.98, -11.47, 26.57], [0.69, -9.22, 25.27], [0.98, -11.47, 24.0], [-4.37, -5.28, 22.72], [0.97, -11.46, 21.44], [-4.36, -5.28, 20.18], [0.96, -11.51, 18.93], [-1.55, -9.5, 29.06], [-1.28, -11.75, 27.83], [-1.56, -9.5, 26.57], [-1.84, -7.25, 25.27], [-1.56, -9.5, 24.0], [-1.28, -11.74, 22.72], [-1.56, -9.5, 21.42], [-1.28, -11.75, 20.18], [-1.53, -9.56, 18.84], [0.41, -6.97, 29.06], [0.69, -9.22, 27.83], [0.41, -6.97, 26.57], [0.13, -4.72, 25.27], [0.41, -6.97, 24.0], [0.69, -9.22, 22.71], [0.4, -6.97, 21.44], [0.68, -9.22, 20.16], [0.47, -6.98, 18.92]], "relaxed_positions_A": [[-4.22, -7.04, 6.78], [-5.63, -8.44, 8.8], [-4.22, -7.03, 10.82], [-5.64, -8.46, 12.82], [-4.24, -7.08, 14.81], [-5.64, -8.46, 17.02], [-4.22, -4.22, 6.78], [-5.63, -5.63, 8.8], [-4.22, -4.22, 10.82], [-5.62, -5.61, 12.8], [-4.19, -4.19, 14.83], [-5.64, -5.65, 16.73], [-1.41, -9.85, 6.78], [-2.82, -11.25, 8.8], [-1.41, -9.84, 10.82], [-2.82, -11.25, 12.81], [-1.4, -9.8, 14.8], [-2.7, -11.21, 16.82], [-1.41, -7.04, 6.78], [-2.82, -8.44, 8.8], [-1.41, -7.03, 10.82], [-2.81, -8.44, 12.82], [-1.38, -7.03, 14.93], [-2.81, -8.44, 16.95], [-1.41, -4.22, 6.78], [-2.82, -5.63, 8.8], [-1.41, -4.22, 10.82], [-2.81, -5.63, 12.81], [-1.45, -4.23, 14.84], [-2.9, -5.66, 16.76], [-1.41, -1.41, 6.78], [-2.82, -2.81, 8.8], [-1.41, -1.41, 10.82], [-2.81, -2.81, 12.81], [-1.41, -1.41, 14.78], [-2.72, -2.83, 17.21], [1.4, -9.85, 6.78], [-0.0, -11.25, 8.8], [1.41, -9.84, 10.82], [-0.01, -11.26, 12.8], [1.41, -9.88, 14.81], [0.03, -11.22, 16.73], [1.4, -7.04, 6.78], [-0.0, -8.44, 8.8], [1.41, -7.03, 10.82], [0.01, -8.42, 12.82], [1.36, -6.99, 14.86], [-0.02, -8.43, 16.97], [1.4, -4.22, 6.78], [-0.0, -5.63, 8.8], [1.41, -4.22, 10.82], [-0.01, -5.62, 12.83], [1.46, -4.27, 14.86], [-0.04, -5.5, 17.02], [-7.03, -7.04, 6.78], [-0.0, -2.81, 8.8], [-7.03, -7.03, 10.82], [0.0, -2.82, 12.8], [-7.02, -6.99, 14.8], [0.02, -2.77, 16.55], [-1.41, -12.66, 6.78], [-0.0, -0.0, 8.8], [-1.41, -12.66, 10.82], [0.0, -0.01, 12.81], [-1.43, -12.68, 14.85], [5.54, -8.43, 17.19], [4.22, -7.04, 6.78], [2.81, -8.44, 8.8], [4.22, -7.03, 10.82], [2.81, -8.43, 12.8], [4.27, -7.03, 14.84], [2.79, -8.48, 16.58], [-4.22, -9.85, 6.78], [2.81, -5.63, 8.8], [-4.22, -9.84, 10.82], [2.82, -5.63, 12.83], [-4.23, -9.85, 14.95], [2.88, -5.76, 16.95], [2.38, -4.44, 29.15], [2.66, -6.69, 27.92], [2.38, -4.43, 26.66], [-6.34, -7.81, 25.36], [2.38, -4.43, 24.09], [2.66, -6.68, 22.79], [2.4, -4.43, 21.48], [2.66, -6.68, 20.2], [2.33, -4.42, 18.98], [-0.15, -2.47, 29.15], [0.13, -4.72, 27.92], [-0.15, -2.47, 26.66], [5.19, -8.65, 25.36], [-0.15, -2.46, 24.09], [0.13, -4.71, 22.79], [-0.15, -2.47, 21.48], [0.13, -4.72, 20.19], [-0.16, -2.44, 18.94], [2.94, -8.94, 29.15], [-2.4, -2.75, 27.92], [2.94, -8.93, 26.66], [2.66, -6.68, 25.36], [2.94, -8.93, 24.09], [-2.4, -2.75, 22.79], [2.94, -8.93, 21.48], [-2.4, -2.75, 20.16], [2.95, -8.95, 18.95], [-4.09, -7.53, 29.15], [-3.81, -9.78, 27.92], [-4.09, -7.53, 26.66], [-4.37, -5.28, 25.36], [-4.09, -7.53, 24.09], [-3.8, -9.77, 22.79], [-4.08, -7.54, 21.47], [-3.8, -9.77, 20.22], [-4.1, -7.46, 18.92], [-6.62, -5.56, 29.15], [-6.34, -7.81, 27.92], [-6.62, -5.56, 26.66], [-1.28, -11.75, 25.36], [-6.62, -5.56, 24.09], [-6.34, -7.81, 22.78], [-6.61, -5.56, 21.49], [-6.33, -7.81, 20.19], [-6.61, -5.55, 18.99], [-3.53, -12.03, 29.15], [5.19, -8.65, 27.92], [-3.53, -12.03, 26.66], [-3.81, -9.78, 25.36], [-3.53, -12.03, 24.09], [5.19, -8.65, 22.78], [-3.52, -12.01, 21.48], [5.2, -8.65, 20.16], [-3.58, -12.05, 18.96], [-2.12, -5.0, 29.15], [-1.84, -7.25, 27.92], [-2.12, -5.0, 26.66], [-2.4, -2.75, 25.36], [-2.12, -5.0, 24.09], [-1.84, -7.25, 22.79], [-2.13, -5.01, 21.48], [-1.84, -7.25, 20.22], [-2.08, -4.97, 18.96], [0.98, -11.47, 29.15], [-4.37, -5.28, 27.92], [0.97, -11.47, 26.66], [0.69, -9.21, 25.36], [0.97, -11.47, 24.09], [-4.37, -5.28, 22.79], [0.96, -11.46, 21.49], [-4.37, -5.28, 20.21], [0.97, -11.49, 18.99], [-1.56, -9.5, 29.15], [-1.28, -11.75, 27.92], [-1.56, -9.5, 26.66], [-1.84, -7.25, 25.36], [-1.56, -9.5, 24.09], [-1.28, -11.74, 22.79], [-1.56, -9.49, 21.47], [-1.28, -11.74, 20.21], [-1.53, -9.55, 18.9], [0.41, -6.97, 29.15], [0.69, -9.22, 27.92], [0.41, -6.97, 26.66], [0.13, -4.71, 25.36], [0.41, -6.96, 24.09], [0.69, -9.22, 22.78], [0.4, -6.97, 21.49], [0.69, -9.21, 20.2], [0.46, -6.98, 18.99]], "largest_force_eV_per_A": 0.028}, "run_times": ["structure search with the learned potential PET-MAD and D3 (168 atoms): 254 s on 16 vCPUs (AMD EPYC).", "r²SCAN+rVV10 relaxation of a slab in our DFT code, 3 runs (78 to 168 atoms): 27 to 152 s each on 16 vCPUs (AMD EPYC).", "r²SCAN+rVV10 single point of a slab in our DFT code, 3 runs (78 to 168 atoms): 26 to 424 s each on 16 vCPUs (AMD EPYC, Intel Xeon)."]}